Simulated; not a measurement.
{"formula": "Y6NiRh", "space_group": "Pmc2_1", "property": "electric field gradients and quadrupole couplings", "method": {"name": "r²SCAN", "program": "our DFT code", "known_error": "In our tests on 74 crystals, none a known magnet or with a U, 83 quadrupole couplings lay typically 10% from the measured ones, but small ones can be far off, and in four salts with nearly degenerate d orbitals Fe's Mössbauer splittings were mostly 1.6 to 3 times too large."}, "notes": ["The gradients are for atoms at rest. Vzz is the tensor's principal value of largest size. A coupling is the size of eQVzz/h, for the isotope's tabulated quadrupole moment Q (Stone, IAEA, INDC(NDS)-0833, 2021). A site's number counts its element's sites in the structure's order.", "The gradient at Ni is less sure than the known error says. In our repeats of gradients over 0.3 × 10²¹ V/m² that passed our other checks, our DFT code's and VASP's sizes differed by over a quarter at 17 of 48 sites of Ni and 12 of 44 of Ir, against 4% of all others.", "The gradients are those of the magnetic state, whose order, uneven filling of the orbitals or slight distortion can give a site a gradient or an asymmetry that the structure's symmetry forbids. Where it makes a site's atoms differ, the largest is given. An NQR line leaves out the hyperfine field of that order, which would split it."], "caution": "Some of these results are doubtful; see the notes after them.", "structure": {"cell": {"a": 9.708, "b": 6.358, "c": 7.001}, "sites": [["Y", "2a", 0, 0.1064, 0], ["Y", "2b", 0.5, 0.3899, 0.0751], ["Y", "4c", 0.1817, 0.4285, 0.3654], ["Y", "4c", 0.3153, 0.0718, 0.7099], ["Ni", "2a", 0, 0.3075, 0.6534], ["Rh", "2b", 0.5, 0.1961, 0.4201]], "relaxed_in": "r²SCAN", "starting_structure": "a guess, made by putting other elements into another crystal's structure, and relaxing or resizing it with learned potentials"}, "values": {"sites": {"Y1": {"Vzz_1e21_V_per_m2": -3.44, "asymmetry": 0.15}, "Y2": {"Vzz_1e21_V_per_m2": -4.2, "asymmetry": 0.08}, "Y3": {"Vzz_1e21_V_per_m2": -2.65, "asymmetry": 0.83}, "Y4": {"Vzz_1e21_V_per_m2": 4.02, "asymmetry": 0.54}, "Ni": {"Vzz_1e21_V_per_m2": 6.26, "asymmetry": 0.45, "Vzz_axis": "along c", "isotope": "61Ni", "quadrupole_coupling_size_MHz": 24.5, "highest_NQR_line_MHz": 12.7}, "Rh": {"Vzz_1e21_V_per_m2": 11.9, "asymmetry": 0.54}}}, "ground_state": {"method": "r²SCAN", "program": "our DFT code", "energy_above_hull_meV_per_atom": 4, "magnetic_order": "ferromagnetic"}, "notes_on_the_results": {"notes": ["By Löwdin's projections, Ni's d orbitals hold 8.88 electrons, and dxy + dx²−y² − (dxz + dyz)/2 − dz² is +0.03, with z along the axis of Vzz. These counts move charge from anions to cations, so they compare only between sites with like neighbours, and to about 0.03 electron. A positive imbalance makes Vzz more positive, but uneven p orbitals, which aren't counted, often outweigh it.", "At Y1, Y2, Y3, Y4 and Rh, a coarser mesh of k-points may change the gradient by up to a quarter, or by 0.04 × 10²¹ V/m² where it is small.", "Where the asymmetry is near 1, Vzz's sign and axis say little.", "The remaining notes are on the crystal's structure and ground state.", "DFT often gives a metal weak moments that the real one lacks, so this one's may not be real."]}, "run_times": {"this_property": ["Our DFT code, r²SCAN single point with electric field gradients, 2 runs (16 atoms, spin-polarised): 2.9 min (240 k-points) and 3.8 min (448 k-points) on 16 vCPUs (AMD EPYC).", "Our DFT code, r²SCAN single point (16 atoms, 240 k-points, spin-polarised): 3.1 min on 16 vCPUs (AMD EPYC).", "Together these used 2.6 vCPU-hours."]}}